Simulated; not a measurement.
{"material": "amorphous SiO₂/largely crystalline HfO₂ with an oxide layer of 50% In and 50% Ti", "family": "dipole layers between amorphous silica and largely crystalline hafnia", "design": {"dopant": "In", "codopant": "Ti", "share": 50}, "added_cations_1e14_per_cm2": {"In": 3.63, "Ti": 3.63}, "method": "Learned potentials made this structure. NEP89 quenched the two films, and PET-MAD relaxed them, and then, with every mass set to 25 u, melted the middle of the stack at 5000 K, held it at 3200 K for 4.5 ps, cooled it to 1400 K in 9 ps and then to 100 K, and relaxed it. r²SCAN at 500 eV (PAW, Γ point, dipole correction) then relaxed it for up to 12 steps, towards 0.12 eV/Å. Atoms tagged 0 stayed where the potentials put them, and those tagged 2 moved as one body. The undoped stacks' and crystalline oxides' values were calculated beforehand in the DFT code, with the same PAW files. A threshold shift is the vacuum step of a blank, which is the same stack with a layer of HfO₂, less this stack's.", "check_against_measurements": "This method missed its check: for six elements, differences between mean shifts were 0.32 V off, where 0.25 was allowed and predicting no change gives 0.44. That supports a large change's direction, and not its size. The other quantities are unchecked. No measured shift was compared for In. Measured with Ti alone, in other stacks: about +0.25 V for 1 nm of its oxide (Maeng et al., Applied Physics Letters 96, 082905, 2010).", "limits": "There is no silicon channel, gate metal or fixed charge, and the layer was put at the interface by hand. The potentials have no explicit long-range electrostatics. PET-MAD's energies favour large dipoles more than r²SCAN's do, so it probably exaggerates differences between layers. The slab's free faces can set its gap. The melt's height is fixed by an assumed volume for each oxide, which the added thickness mostly repeats.", "note": "This is one small glass. Its step scatters from glass to glass by 0.6 to 1.2 V, depending on the layer, so only the mean of many is a prediction. A state's shares are as the DFT code divides it among the atoms, and another division would give other shares.", "zero_of_the_shifts": "The blank only adds HfO₂ to HfO₂, which should shift nothing, yet its vacuum step lies 0.26 ± 0.05 V from that of the stack with no layer, for an unknown cause. So the zero of these shifts is unsure by about that much, and those from the blank were mostly more negative than the measured ones. This layer's mean shift is negative from the blank and positive from the stack with no layer, so the calculation doesn't show which way it moves a threshold.", "threshold_shift_of_all_cells_V": {"mean": -0.048, "standard_error": 0.059, "cells": 126, "mean_from_the_stack_with_no_layer": 0.223}, "r2SCAN": {"vacuum_step_hafnia_less_silica_eV": -1.133, "slab_gap_eV": 3.112, "highest_filled_state_shares": {"O": 0.95, "Si": 0.0, "Hf": 0.04, "In": 0.0, "Ti": 0.0}, "lowest_empty_state_shares": {"O": 0.25, "Si": 0.01, "Hf": 0.01, "In": 0.04, "Ti": 0.69}, "threshold_shift_V": 0.126, "largest_force_left_eV_per_angstrom": 1.702, "dopants": {"In": {"effective_coordination_number": 4.97, "oxygen_bond_angstrom": 2.145, "share_of_its_oxygens_on_Si": 0.16, "share_of_its_oxygens_on_Hf": 0.79}, "Ti": {"effective_coordination_number": 4.11, "oxygen_bond_angstrom": 1.861, "share_of_its_oxygens_on_Si": 0.27, "share_of_its_oxygens_on_Hf": 0.6}}, "Si_O_Si_bridges": 44, "oxygens_on_one_Si": 8, "O_O_bonds": 0}, "structure_from_the_learned_potentials": {"cell_angstrom": [10.5, 10.5, 29.0], "elements": "O Si O Si O O O O O O Si O Si O O O O Si O Si O O O Si O O Si O O O O Si Si Si O O Si O Si O O O O O O O Si Si Si O Si O Si Si O Si O O O O Si O Si Si O O O O O O Si O O Hf O O Hf Hf Hf Hf O Hf O O Hf O Hf Hf Hf Hf O Hf O O O Hf O O Hf Hf O O O O O O O O O O O Hf Hf O O O O O Hf O Hf Hf O Hf Hf O O O Hf O O O O O O O Hf O O O O O O O O O O O O In O O Ti O O Ti In O O O In Ti Ti O O In", "tags": "0111001110100100101001000110011000001110001100011101000001111011111110112112122221121222211112211221122221221212112122212112111222211211111212111111111111111111111111", "positions_angstrom": [[3.092, 1.121, 7.829], [9.994, 8.553, 11.954], [5.368, 5.693, 9.971], [5.979, 9.115, 11.121], [2.183, 6.984, 6.038], [3.866, 6.94, 8.078], [1.59, 2.314, 9.7], [10.103, 7.884, 10.471], [3.195, 9.964, 12.697], [9.058, 6.115, 8.747], [3.35, 0.027, 11.177], [5.565, 9.463, 7.67], [1.804, 0.98, 8.794], [0.342, 5.495, 10.596], [3.583, 2.873, 6.015], [0.832, 9.074, 6.676], [9.419, 1.763, 10.216], [8.568, 6.41, 7.236], [2.244, 10.357, 9.958], [7.041, 9.083, 8.232], [3.903, 4.361, 8.312], [1.786, 4.635, 16.567], [1.005, 6.893, 8.349], [4.42, 4.039, 6.798], [9.868, 6.897, 6.347], [5.165, 7.767, 11.482], [6.942, 2.082, 12.203], [9.535, 0.22, 5.668], [8.294, 2.97, 8.297], [0.655, 1.448, 12.097], [4.834, 10.178, 10.654], [8.001, 0.454, 6.201], [0.483, 0.132, 6.403], [3.167, 1.306, 6.224], [6.786, 10.088, 5.463], [8.024, 4.979, 6.614], [1.737, 5.358, 11.381], [7.035, 6.02, 11.99], [7.99, 4.766, 12.337], [7.524, 7.674, 7.478], [7.779, 2.079, 6.022], [0.487, 0.898, 7.85], [6.983, 8.94, 9.842], [8.971, 5.184, 13.51], [7.997, 10.326, 7.73], [5.934, 3.531, 7.004], [3.774, 6.914, 6.434], [8.261, 2.84, 9.915], [1.8, 2.332, 11.303], [0.924, 8.84, 12.64], [7.532, 3.424, 6.946], [4.529, 5.366, 12.478], [3.947, 5.738, 9.185], [5.308, 9.598, 6.073], [4.627, 8.132, 5.722], [0.841, 7.464, 6.825], [4.285, 0.281, 5.656], [6.867, 2.218, 10.582], [6.778, 9.507, 12.481], [9.397, 9.991, 11.52], [9.634, 1.042, 11.647], [4.343, 5.45, 5.97], [10.387, 6.617, 9.53], [5.504, 6.194, 11.511], [8.506, 4.122, 10.919], [2.045, 6.175, 12.733], [1.818, 3.817, 11.828], [2.804, 5.829, 10.272], [5.778, 1.286, 12.945], [1.712, 0.873, 5.591], [3.363, 5.672, 13.607], [8.439, 1.575, 12.626], [3.76, 3.175, 21.53], [8.587, 6.869, 14.699], [10.393, 10.301, 17.505], [8.96, 8.421, 23.485], [0.748, 8.369, 17.218], [10.257, 3.17, 23.113], [2.346, 8.422, 22.012], [5.009, 3.17, 23.115], [6.48, 10.17, 21.723], [6.628, 1.395, 18.112], [4.937, 9.963, 14.796], [9.009, 6.669, 21.527], [9.215, 10.07, 19.34], [8.96, 1.423, 23.485], [10.257, 6.67, 23.113], [10.258, 10.169, 23.114], [7.594, 1.42, 22.009], [2.558, 2.962, 15.698], [5.27, 10.264, 17.821], [3.968, 3.23, 19.364], [2.145, 6.987, 17.89], [9.009, 10.169, 21.528], [3.711, 8.423, 23.488], [9.228, 3.003, 19.384], [2.429, 10.125, 17.973], [3.71, 4.927, 23.489], [2.344, 4.923, 22.013], [3.668, 6.884, 19.298], [7.059, 5.215, 15.473], [0.901, 4.92, 23.535], [3.71, 1.424, 23.488], [8.96, 4.922, 23.486], [1.232, 6.672, 21.724], [10.166, 5.794, 18.202], [9.01, 3.171, 21.527], [6.154, 8.42, 23.533], [2.631, 1.455, 19.906], [6.482, 3.17, 21.724], [7.412, 1.087, 15.269], [5.008, 10.17, 23.114], [6.423, 8.589, 18.265], [2.624, 8.496, 19.976], [6.153, 1.42, 23.536], [7.473, 6.845, 17.931], [1.231, 3.171, 21.726], [1.232, 10.172, 21.725], [7.595, 4.92, 22.01], [9.963, 7.487, 15.966], [2.344, 1.422, 22.014], [8.868, 6.662, 19.373], [10.196, 8.299, 19.041], [7.594, 8.421, 22.01], [1.33, 1.346, 18.224], [0.828, 2.041, 16.349], [4.55, 2.302, 15.042], [3.76, 10.172, 21.53], [5.008, 6.67, 23.113], [6.48, 6.67, 21.723], [3.76, 6.673, 21.529], [8.135, 4.779, 19.823], [8.562, 2.318, 17.589], [0.902, 8.421, 23.537], [3.094, 2.601, 17.667], [7.79, 1.433, 19.855], [3.836, 10.199, 19.397], [4.882, 5.059, 18.945], [0.597, 3.389, 18.778], [0.902, 1.42, 23.537], [7.783, 10.126, 17.895], [6.153, 4.919, 23.535], [2.526, 5.007, 19.768], [2.394, 1.19, 14.424], [7.783, 8.477, 19.901], [1.941, 8.96, 15.512], [10.287, 10.498, 14.488], [3.959, 6.759, 14.588], [3.008, 4.274, 14.295], [9.441, 1.073, 16.048], [7.286, 8.495, 15.079], [4.887, 7.376, 17.368], [4.114, 0.936, 13.857], [10.362, 1.201, 19.659], [9.088, 7.802, 13.048], [6.752, 9.978, 14.269], [3.9, 8.323, 15.794], [5.17, 1.655, 19.504], [6.934, 3.569, 12.952], [5.079, 8.434, 19.698], [6.138, 5.349, 17.325], [1.381, 9.974, 13.999], [1.298, 5.064, 18.169], [6.035, 3.157, 17.241], [3.262, 1.647, 11.612], [6.502, 3.159, 15.148]]}, "structure_after_r2SCAN": {"cell_angstrom": [10.5, 10.5, 29.0], "elements": "O Si O Si O O O O O O Si O Si O O O O Si O Si O O O Si O O Si O O O O Si Si Si O O Si O Si O O O O O O O Si Si Si O Si O Si Si O Si O O O O Si O Si Si O O O O O O Si O O Hf O O Hf Hf Hf Hf O Hf O O Hf O Hf Hf Hf Hf O Hf O O O Hf O O Hf Hf O O O O O O O O O O O Hf Hf O O O O O Hf O Hf Hf O Hf Hf O O O Hf O O O O O O O Hf O O O O O O O O O O O O In O O Ti O O Ti In O O O In Ti Ti O O In", "tags": "0111001110100100101001000110011000001110001100011101000001111011111110112112122221121222211112211221122221221212112122212112111222211211111212111111111111111111111111", "positions_angstrom": [[3.092, 1.121, 7.829], [9.843, 8.571, 11.88], [5.454, 5.76, 9.792], [6.019, 9.211, 11.086], [2.183, 6.984, 6.038], [3.866, 6.94, 8.078], [1.589, 2.34, 9.667], [9.95, 7.895, 10.405], [3.127, 9.925, 12.544], [9.058, 6.115, 8.747], [3.348, 0.005, 11.057], [5.565, 9.463, 7.67], [1.804, 0.98, 8.794], [0.44, 5.61, 10.7], [3.583, 2.873, 6.015], [0.832, 9.074, 6.676], [9.413, 1.746, 10.166], [8.568, 6.41, 7.236], [2.206, 10.322, 9.897], [7.041, 9.083, 8.232], [3.903, 4.361, 8.312], [1.584, 4.906, 15.722], [1.005, 6.893, 8.349], [4.42, 4.039, 6.798], [9.868, 6.897, 6.347], [5.272, 7.816, 11.369], [6.934, 2.223, 12.155], [9.535, 0.22, 5.668], [8.294, 2.97, 8.297], [0.641, 1.408, 12.0], [4.84, 10.21, 10.554], [8.001, 0.454, 6.201], [0.483, 0.132, 6.403], [3.167, 1.306, 6.224], [6.786, 10.088, 5.463], [8.024, 4.979, 6.614], [1.829, 5.343, 11.477], [7.243, 6.113, 11.713], [8.125, 4.866, 12.249], [7.524, 7.674, 7.478], [7.779, 2.079, 6.022], [0.487, 0.898, 7.85], [7.041, 9.006, 9.837], [9.052, 5.334, 13.442], [7.997, 10.326, 7.73], [5.934, 3.531, 7.004], [3.774, 6.914, 6.434], [8.305, 2.873, 9.896], [1.794, 2.315, 11.263], [0.818, 8.754, 12.513], [7.532, 3.424, 6.946], [4.783, 5.397, 12.273], [3.947, 5.738, 9.185], [5.308, 9.598, 6.073], [4.627, 8.132, 5.722], [0.841, 7.464, 6.825], [4.285, 0.281, 5.656], [6.875, 2.344, 10.537], [6.727, 9.715, 12.449], [9.31, 10.022, 11.433], [9.585, 1.053, 11.611], [4.343, 5.45, 5.97], [10.387, 6.624, 9.541], [5.705, 6.275, 11.3], [8.681, 4.121, 10.898], [2.282, 6.007, 12.884], [1.855, 3.77, 11.902], [2.878, 5.804, 10.342], [5.681, 1.511, 12.83], [1.712, 0.873, 5.591], [3.824, 5.855, 13.501], [8.409, 1.651, 12.584], [3.91, 3.448, 20.921], [8.501, 6.989, 14.662], [10.665, 10.456, 17.082], [9.11, 8.694, 22.876], [0.879, 8.433, 16.856], [10.407, 3.443, 22.504], [2.496, 8.695, 21.403], [5.159, 3.443, 22.506], [6.631, 10.443, 21.114], [6.749, 1.6, 17.447], [4.858, 10.038, 14.59], [9.159, 6.942, 20.918], [9.401, 10.369, 18.81], [9.11, 1.696, 22.876], [10.407, 6.942, 22.504], [10.408, 10.442, 22.505], [7.744, 1.693, 21.4], [2.531, 3.189, 15.232], [5.547, 10.434, 17.205], [4.244, 3.493, 18.782], [2.619, 7.282, 17.088], [9.159, 10.442, 20.919], [3.861, 8.696, 22.879], [9.286, 3.247, 18.806], [2.815, 10.556, 17.335], [3.861, 5.2, 22.88], [2.495, 5.196, 21.404], [3.961, 7.135, 18.75], [7.049, 5.447, 15.259], [1.051, 5.193, 22.926], [3.861, 1.696, 22.878], [9.111, 5.195, 22.877], [1.382, 6.945, 21.115], [10.768, 6.412, 17.774], [9.161, 3.444, 20.918], [6.304, 8.692, 22.924], [2.798, 1.762, 19.328], [6.632, 3.443, 21.115], [7.159, 1.318, 15.169], [5.158, 10.442, 22.505], [6.712, 8.79, 17.53], [2.812, 8.733, 19.34], [6.303, 1.693, 22.927], [7.952, 7.087, 17.249], [1.382, 3.444, 21.117], [1.382, 10.445, 21.116], [7.745, 5.193, 21.4], [10.054, 7.699, 15.602], [2.494, 1.695, 21.404], [9.187, 6.993, 18.832], [10.456, 8.629, 18.746], [7.744, 8.694, 21.401], [1.512, 1.542, 17.715], [0.84, 2.254, 15.928], [4.396, 2.17, 15.0], [3.91, 10.444, 20.92], [5.158, 6.942, 22.504], [6.631, 6.943, 21.114], [3.91, 6.946, 20.92], [8.271, 5.09, 19.104], [8.571, 2.688, 17.005], [1.053, 8.694, 22.928], [2.987, 3.2, 17.191], [7.908, 1.659, 19.252], [4.126, 10.451, 18.808], [5.235, 5.346, 18.841], [0.553, 3.821, 18.184], [1.053, 1.693, 22.928], [8.092, 10.406, 17.275], [6.303, 5.192, 22.926], [2.737, 5.259, 19.101], [2.301, 1.384, 14.014], [7.969, 8.703, 19.261], [1.946, 9.133, 15.156], [10.177, 10.605, 14.173], [4.351, 7.24, 14.046], [4.051, 4.587, 14.532], [9.438, 1.256, 15.685], [7.194, 8.718, 15.19], [5.239, 7.384, 16.948], [4.042, 0.938, 13.653], [10.492, 1.538, 19.085], [8.853, 7.936, 12.968], [6.678, 10.176, 14.257], [3.865, 8.33, 15.595], [5.287, 1.772, 18.911], [6.984, 3.732, 12.847], [5.332, 8.704, 19.049], [6.551, 5.51, 17.263], [1.3, 10.06, 13.711], [1.562, 5.158, 17.481], [5.863, 3.466, 17.042], [3.269, 1.626, 11.483], [5.89, 3.671, 14.81]]}, "run_times": ["melt and quench of 2 cells with the learned potential PET-MAD, 64 runs (166 atoms): 2,006 to 6,057 s each on 4 vCPUs (AMD EPYC, Intel Xeon).", "r²SCAN relaxation, 127 runs (166 atoms): 87 to 971 s each on 16 vCPUs (AMD EPYC, Intel Xeon).", "HSE06 single point, 4 runs (166 atoms): 554 to 1,938 s each on 16 vCPUs (AMD EPYC, Intel Xeon)."]}